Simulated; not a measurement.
{"property": "binding energies and charge levels of a defect pair", "host": "4H-SiC", "formula": "SiC", "space_group": "P6_3mc", "defect": "P on a site of C next to Sc on a site of Si", "symbol": "P_C–Sc_Si", "method": "The defects' values and the gaps are calculated by DFT, and not measured. The main ones are the hybrid HSE06's, with r²SCAN's beside them where those were obtained. The program is the DFT code, a plane-wave PAW code, at 420 eV, with one mean-value k-point in each supercell. In every functional the cell is held at r²SCAN's lattice, and the host's sites and the distances between them are r²SCAN's. At each charge r²SCAN relaxed many starts in the small cell (sites, bonds made or broken, spins and random moves), and the best of those in the main cell. HSE06 then relaxed the best few at the charges that might be stable, with further starts where a carrier might settle on one atom. In the main cell the lowest states' energies add r²SCAN's change from that k-point to a 2×2×2 mesh. Charged cells have Kumagai and Oba's correction (Phys. Rev. B 89, 195205), by our own code, with the static permittivity. Band edges are the perfect crystal's in the same functional, a hybrid's from a coarse mesh plus r²SCAN's change to a fine one, and they aren't shifted to the measured gap. As a check of the size, r²SCAN's lowest structures were relaxed again in the large cell. There is no spin–orbit coupling, dispersion term or vibrational energy. Each run's spin is collinear and fixed. Open shells with no net spin were tried only on dangling bonds in a covalent crystal, or where some moments had turned over by themselves. Holes on separate anions were mostly tried only with parallel spins, so their net spin is undecided.", "known_error": "Against 60 measured levels of pairs, most of them in Si and none a deep one in an oxide, this method's HSE06 missed by 0.09 eV on average and by at most 0.42, so close levels or spins may be in the wrong order, and 14 of the 60 came out metastable or at or beyond a band's edge. Against 18 measured binding energies HSE06 missed by 0.21 eV on average and by at most 0.74, nearly always binding too strongly. Other functionals' values weren't checked against measurements. Levels in wide-gap oxides and nitrides are probably less sure, since they move with the share of exact exchange. The large cell moved about 95% of r²SCAN's levels and bindings by 0.09 eV or less, though it tends to move a layered host's further. Searching 61 defects again, with three times the random moves, found a lower state in HSE06 for 5 of them, by 0.2 to 0.5 eV, and at 7 of 183 stable charges.", "definitions": "The two parts are nearest neighbours of their kinds of site, and an interstitial lies beside its partner or on an atom beside it. A binding energy is the separate parts' energy less the pair's, so it's positive where they attract. At a fixed charge the parts share it in the cheapest way that their counted states allow, which may leave a hole (h⁺) or an electron (e⁻) to the crystal. At a given Fermi level each has its own stable charge, and electrons come and go at that level. A neutral defect is the lowest of its neutral state and its charged ones with their carriers given to the crystal, at the band's edge or self-trapped. Each charge has the lowest sites, shape and spin that were found for it, so a level may join states on unlike sites. Levels are thermodynamic. Stable charges, structures and unlabelled values are HSE06's. A level at or just beyond an edge is of a localised state, and may lie inside the real gap, above all where HSE06's is too narrow. Another functional's values are for the same charges, from its own valence band, and may lie outside its own gap. They're left out where no such state was obtained in it, or its lowest isn't counted. A state isn't counted if a carrier has over 30% of its weight spread on the far half of the atoms, so shallow, hydrogen-like levels are missing, and such a donor or acceptor shows as charged across the gap. Nor is one in which the host breaks down at an extreme charge, by joining its anions with more holes than the parts bring or by further atoms leaving their sites, though most that have a milder charge's shape do count, as do most pairs with v_O at +2. Such states weren't searched in full. A state's energy is its cell's less the perfect cell's, with its electrons exchanged at the valence band's top and no reservoir for its atoms. Its nearest atoms are in Å from its middle. An atom's moment is the spin in its share of the cell, which can be a neighbour's dangling bond's. A small v is a vacancy.", "notes_with_values_in_HSE06_unless_they_name_another_method": ["Some of these results are doubtful; see the notes after them."], "band_gap_eV": {"HSE06": 3.14, "r2SCAN": 2.6}, "binding_energies": {"at_fixed_charge": [{"reaction": "P_C(+1) + Sc_Si(0) → P_C–Sc_Si(+1)", "binding_eV": {"HSE06": 0.43, "r2SCAN": 0.4, "r2SCAN_in_the_large_cell": 0.46}}, {"reaction": "P_C(+1) + Sc_Si(-1) → P_C–Sc_Si(0)", "binding_eV": {"HSE06": 0.6, "r2SCAN": 0.57, "r2SCAN_in_the_large_cell": 0.61}}], "by_fermi_level_in_HSE06": [{"fermi_level": "the valence band's top", "reaction": "P_C(+1) + Sc_Si(0) → P_C–Sc_Si(+1)", "binding_eV": {"HSE06": 0.43}}, {"fermi_level": "mid-gap", "reaction": "P_C(+1) + Sc_Si(-1) → P_C–Sc_Si(0)", "binding_eV": {"HSE06": 0.6}}, {"fermi_level": "the conduction band's bottom", "reaction": "P_C(+1) + Sc_Si(-1) → P_C–Sc_Si(0)", "binding_eV": {"HSE06": 0.6}}], "between_neutral_defects_in_HSE06": {"binding_eV": {"HSE06": 3.27}, "with_their_carriers_in_the_crystal": ["P_C(+1)"]}, "further_apart_in_r2SCAN": {"charge": 0, "about": "Some pairings beyond nearest neighbours, on the nearest pair's kinds of site, each relaxed once at its spin, with no search. A negative energy means that it's bound more strongly.", "pairings": [{"sites_apart_Å": 3.15, "energy_above_the_nearest_pair_eV": {"r2SCAN": -0.27}}, {"sites_apart_Å": 3.61, "energy_above_the_nearest_pair_eV": {"r2SCAN": 0.13}}, {"sites_apart_Å": 4.4, "energy_above_the_nearest_pair_eV": {"r2SCAN": 0.31}}]}}, "stable_charges_in_HSE06": [1, 0], "charge_transition_levels": [{"transition": "(+1/0)", "above_valence_band_eV": {"HSE06": 0.3, "r2SCAN": 0.06, "r2SCAN_in_the_large_cell": 0.04}, "below_conduction_band_in_HSE06_eV": 2.84}], "parts_alone": {"P_C": {"stable_charges_in_HSE06": [1], "charge_transition_levels": []}, "Sc_Si": {"stable_charges_in_HSE06": [0, -1], "charge_transition_levels": [{"transition": "(0/-1)", "above_valence_band_eV": {"HSE06": 0.47, "r2SCAN": 0.23, "r2SCAN_in_the_large_cell": 0.2}, "below_conduction_band_in_HSE06_eV": 2.67}], "levels_at_or_just_beyond_an_edge_in_HSE06": [{"transition": "(+1/0)", "above_valence_band_eV": {"HSE06": -0.04, "r2SCAN": -0.22}, "below_conduction_band_in_HSE06_eV": 3.18}]}}, "states": [{"method": "HSE06, with r²SCAN's change to the finer mesh in its energy", "charge": 3, "stable_for_fermi_levels_eV": null, "net_spin_μB": 3, "structure": "One P lies 0.34 Å from a 4-fold site of C, with 3 Si at 2.19 to 2.20 Å and 1 Sc at 2.54 Å. One Sc lies 0.99 Å from a 4-fold site of Si, with 6 C at 2.12 to 2.78 Å, 1 P at 2.54 Å and 2 Si at 2.55 Å. Those two atoms are 2.54 Å apart. Its largest moments, in μB, are 0.57 on C, 0.53 on C, 0.52 on C, 0.31 on Sc and 0.10 on P.", "energy_eV": {"HSE06": -2000.999}, "of_which_Kumagai_Oba_correction_eV": 1.76}, {"method": "HSE06, with r²SCAN's change to the finer mesh in its energy", "charge": 2, "stable_for_fermi_levels_eV": null, "net_spin_μB": 0, "structure": "One P lies on a 4-fold site of C, with 3 Si at 2.15 to 2.16 Å and 1 Sc at 2.43 Å. One Sc lies 0.69 Å from a 4-fold site of Si, with 4 C at 2.06 to 2.35 Å and 1 P at 2.43 Å. Those two atoms are 2.43 Å apart. Its largest moments, in μB, are 0.54 on C and -0.51 on C. With opposed moments it may be a broken-symmetry stand-in, in which case the true spin state and the gaps to other spins may differ.", "energy_eV": {"HSE06": -2001.875}, "of_which_Kumagai_Oba_correction_eV": 0.874}, {"method": "HSE06, with r²SCAN's change to the finer mesh in its energy", "charge": 1, "stable_for_fermi_levels_eV": [0.0, 0.3], "net_spin_μB": 1, "structure": "One P lies on a 4-fold site of C, with 3 Si at 2.14 to 2.16 Å and 1 Sc at 2.43 Å. One Sc lies 0.68 Å from a 4-fold site of Si, with 4 C at 2.07 to 2.37 Å and 1 P at 2.43 Å. Those two atoms are 2.43 Å apart. Its largest moments, in μB, are 0.56 on C.", "energy_eV": {"HSE06": -2002.103}, "of_which_Kumagai_Oba_correction_eV": 0.281, "nearest_atoms": ["P -0.02 -0.01 1.21", "Sc 0.02 0.01 -1.21", "C -0.05 -2.06 -1.25", "C -1.80 0.98 -1.25", "C 1.86 1.08 -1.28", "Si -0.04 1.97 2.04", "Si 1.68 -1.01 2.05", "Si -1.76 -1.01 2.02", "C -0.02 -0.01 -3.58"], "next_state_found": {"method": "HSE06", "higher_by_eV": {"HSE06": 0.49}, "net_spin_μB": 1, "structure": "One P lies on a 4-fold site of C, with 3 Si at 2.15 to 2.17 Å and 1 Sc at 2.44 Å. One Sc lies 0.74 Å from a 4-fold site of Si, with 5 C at 2.06 to 2.94 Å, 1 P at 2.44 Å and 2 Si at 2.63 to 2.66 Å. Those two atoms are 2.44 Å apart. Its largest moments, in μB, are 0.59 on C and 0.10 on Sc."}}, {"method": "HSE06, with r²SCAN's change to the finer mesh in its energy", "charge": 0, "stable_for_fermi_levels_eV": [0.3, 3.14], "net_spin_μB": 0, "structure": "One P lies on a 4-fold site of C, with 3 Si at 2.14 to 2.15 Å and 1 Sc at 2.43 Å. One Sc lies 0.67 Å from a 4-fold site of Si, with 4 C at 2.08 to 2.37 Å, 1 P at 2.43 Å and 3 Si at 2.68 Å. Those two atoms are 2.43 Å apart.", "energy_eV": {"HSE06": -2001.806}, "of_which_Kumagai_Oba_correction_eV": 0, "nearest_atoms": ["P 0.00 0.00 1.22", "Sc 0.00 0.00 -1.22", "C -0.01 -2.07 -1.26", "C -1.80 1.03 -1.26", "C 1.81 1.04 -1.26", "Si 0.00 1.98 2.03", "Si 1.72 -0.99 2.03", "Si -1.72 -0.99 2.03", "C 0.00 0.00 -3.59"], "next_state_found": {"method": "HSE06", "higher_by_eV": {"HSE06": 0.6}, "net_spin_μB": 0, "structure": "One P lies on a 4-fold site of C, with 3 Si at 2.15 Å and 1 Sc at 2.43 Å. One Sc lies 0.72 Å from a 4-fold site of Si, with 3 C at 2.07 Å, 1 P at 2.43 Å and 2 Si at 2.64 to 2.65 Å. Those two atoms are 2.43 Å apart."}}], "search": {"charges_tried": [-2, -1, 0, 1, 2, 3, 4], "r2SCAN_relaxations_in_the_small_cell": 400, "r2SCAN_relaxations_in_the_main_cell": 28, "HSE06_relaxations": 11}, "host_crystal": {"lattice": "relaxed in r²SCAN", "primitive_cell_Å": ["3.0775 0.0000 0.0000", "-1.5388 2.6652 0.0000", "0.0000 0.0000 10.0765"], "atoms_Å": ["Si 0.0000 0.0000 10.0762", "Si 0.0000 0.0000 5.0380", "Si 0.0000 1.7768 2.5194", "Si 1.5388 0.8884 7.5577", "C 0.0000 0.0000 1.8885", "C 0.0000 0.0000 6.9268", "C 0.0000 1.7768 4.4143", "C 1.5388 0.8884 9.4526"], "static_permittivity_in_r2SCAN_xx_yy_zz": [9.7, 9.7, 10.4], "supercells": {"small": {"atoms": 96, "nearest_image_Å": 10.7}, "main": {"atoms": 160, "nearest_image_Å": 12.3, "matrix": [[0, 4, 0], [2, -1, -1], [-5, -2, 0]], "k_point": [0.188, 0.145, 0.25]}, "large": {"atoms": 320, "nearest_image_Å": 15.9}}}, "notes_on_the_results": {"notes_with_values_in_HSE06_unless_they_name_another_method": ["Sc_Si(+1) has another spin within 0.1 eV, so its spin is undecided."]}, "run_times": ["search of many r²SCAN relaxations, four at a time, in the small cell, 11 runs (96 atoms): 563 to 1,426 s each on 16 vCPUs (AMD EPYC).", "r²SCAN relaxation, in the main cell, 32 runs: 28 to 130 s each on 8 vCPUs (AMD EPYC).", "HSE06 band edges, in the primitive cell (8 atoms): 8 s on 32 vCPUs (AMD EPYC).", "r²SCAN band edges, in the primitive cell, 2 runs (8 atoms): 6 to 10 s each on 32 vCPUs (AMD EPYC).", "HSE06 relaxation, in the main cell, 12 runs: 5 to 10 s each on one H100.", "r²SCAN single point, in the main cell on 2×2×2 k-points, 21 runs: 35 to 161 s each on 16 vCPUs (AMD EPYC, Intel Xeon).", "r²SCAN single point, in the main cell, 8 runs: 20 to 84 s each on 8 vCPUs (AMD EPYC, Intel Xeon).", "r²SCAN relaxation, in the large cell: 31 s on 32 vCPUs (AMD EPYC).", "r²SCAN relaxation, in the large cell, 3 runs: 5 to 9 s each on one H100."]}